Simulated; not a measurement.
{"formula": "BaSr7Mn3Ti5O24", "space_group": "Cm", "property": "relaxed structure and formation energy", "method": {"name": "r²SCAN+U (U = 1.7 eV on Mn and 1.4 eV on Ti)", "program": "dft", "known_error": "On oxides and halides with a U in our tests, it missed measured formation enthalpies by 0.03 eV per atom and volumes by 1% on average. Its competing phases and elements may have used any of our builds. Put on one zero, their energies agreed within 0.13 meV per atom in nine of ten, but about one magnetic run in fifty ended in another state."}, "notes": ["A learned potential took the relaxation's first steps, and DFT finished it. No distortion of lower symmetry was looked for, except any that an order of spins or orbitals brings, so the crystal may be unstable against one.", "The hull is built from a list of measured and predicted phases of these elements, in the same method. Most of those were relaxed by a learned potential and then loosely by DFT, which in a few left the potential's cell as it was.", "The energies of the metals with a U, and of O₂, F₂ and Cl₂, each have a shift that is fitted to measured formation enthalpies.", "A label such as Sr1 counts that element's sites, in the structure's order.", "The formation energy is relative to bcc Ba, fcc Sr (ferromagnetic in r²SCAN, unlike the real metal; the moments lower that metal by about 8 meV per Sr atom), Mn's fitted energy, Ti's fitted energy and O₂'s fitted energy.", "Our list of phases has no other structure of this formula, so none was compared.", "The relaxed crystal is itself among the listed phases, one from the Materials Project.", "In our tests on oxides, the gap in r²SCAN with a U missed measured ones by 0.5 eV on average, and was about as often too wide as too narrow.", "r²SCAN+U can choose the wrong magnetic order, or give one to a crystal that really has none."], "values": {"formation_energy_eV_per_atom": -3.099, "energy_above_hull_meV_per_atom": 21, "band_gap_eV": 0.9, "density_g_per_cm3": 5.46, "volume_Å3_per_atom": 11.69, "magnetic_order": "antiferromagnetic", "kind_of_order_is_decided_in_this_method": true, "net_moment_μB_per_formula_unit": 0.0, "dimensions_of_bonding": 3, "is_polar": true, "nearest_neighbours_Å": {"Mn–O": 1.9, "Ti–O": 1.92, "Sr–O": 2.66, "Ba–O": 2.77}, "neighbours": {"Ba": "12 O at 2.77 to 2.80 Å [BaO₁₂ cuboctahedron]", "Sr1, Sr2, Sr3, Sr4 and Sr5": "12 O at 2.66 to 2.79 Å [SrO₁₂ cuboctahedron]", "Mn1 and Mn2": "6 O at 1.90 to 1.96 Å [MnO₆ octahedron]", "Ti1, Ti2, Ti3 and Ti4": "6 O at 1.92 to 2.01 Å [TiO₆ octahedron]", "O1, O5 and O14": "1 Mn at 1.90 to 1.91 Å, 1 Ti at 1.95 to 1.96 Å (Mn–O–Ti 179 to 180°) and 4 Sr at 2.71 to 2.76 Å", "O2, O10 and O13": "1 Mn at 1.90 to 1.91 Å, 1 Ti at 2.00 to 2.01 Å (Mn–O–Ti 178 to 179°), 3 Sr at 2.69 to 2.75 Å and 1 Ba at 2.77 to 2.78 Å", "O3, O7 and O9": "2 Ti at 1.93 to 1.96 Å (179° apart), 3 Sr at 2.73 to 2.78 Å and 1 Ba at 2.79 to 2.80 Å", "O4, O6 and O11": "2 Ti at 1.92 to 1.94 Å (179 to 180° apart) and 4 Sr at 2.75 to 2.79 Å", "O8": "2 Mn at 1.94 and 1.96 Å (177° apart), 3 Sr (1 at 2.66 and 2 at 2.71 Å) and 1 Ba at 2.77 Å", "O12": "2 Mn at 1.93 Å (180° apart) and 4 Sr (1 at 2.70, 2 at 2.71 and 1 at 2.72 Å)"}, "shortest_distances_of_other_pairs_Å": {"Sr–Mn": 3.31, "Sr–Ti": 3.33, "Ba–Mn": 3.35, "Ba–Ti": 3.38, "Sr–Sr": 3.81, "Ba–Sr": 3.81, "Mn–Ti": 3.85, "Mn–Mn": 3.86, "Ti–Ti": 3.86}, "lowest_mixture_of_other_formulas": [{"formula": "Sr3MnTi2O9", "space_group": "P-3m1", "share_of_atoms": 0.844, "formation_energy_eV_per_atom": -3.16, "structure_is_from": "Alexandria"}, {"formula": "Ba4Mn3TiO12", "space_group": "R-3m", "share_of_atoms": 0.125, "formation_energy_eV_per_atom": -2.769, "structure_is_by_analogy": true}, {"formula": "SrTiO3", "space_group": "I4/mcm", "share_of_atoms": 0.031, "formation_energy_eV_per_atom": -3.459, "structure_is_from": "the Materials Project"}], "energy_above_that_mixture_meV_per_atom": 21}, "structure": {"cell": {"a": 10.983, "b": 10.981, "c": 7.757, "beta": 90.01}, "sites": [["Ba", "2a", 0, 0, 0.0001], ["Sr", "2a", 0.0002, 0, 0.4914], ["Sr", "2a", 0.4969, 0, 0.0005], ["Sr", "2a", 0.4971, 0, 0.4918], ["Sr", "4b", 0.2489, 0.2482, 0.0012], ["Sr", "4b", 0.2488, 0.2486, 0.4919], ["Mn", "2a", 0.25, 0, 0.2471], ["Mn", "4b", 0.4983, 0.2487, 0.2471], ["Ti", "2a", 0.2498, 0, 0.7438], ["Ti", "2a", 0.7464, 0, 0.2474], ["Ti", "2a", 0.7475, 0, 0.7452], ["Ti", "4b", 0.4987, 0.2488, 0.7441], ["O", "2a", 0.2506, 0, 0.4916], ["O", "2a", 0.252, 0, 1.0024], ["O", "2a", 0.7456, 0, 0.9983], ["O", "2a", 0.7481, 0, 0.495], ["O", "4b", 0.1213, 0.3736, 0.2481], ["O", "4b", 0.1231, 0.3753, 0.7452], ["O", "4b", 0.1257, 0.1263, 0.743], ["O", "4b", 0.1266, 0.1268, 0.2517], ["O", "4b", 0.3727, 0.3732, 0.7438], ["O", "4b", 0.3743, 0.3709, 0.2499], ["O", "4b", 0.3743, 0.1242, 0.746], ["O", "4b", 0.3744, 0.1242, 0.2473], ["O", "4b", 0.4993, 0.2466, 1.0019], ["O", "4b", 0.4985, 0.2487, 0.4918]], "relaxed_in": "r²SCAN+U (U = 1.7 eV on Mn and 1.4 eV on Ti)", "before_relaxation": {"source": "a calculated one from the Materials Project", "space_group": "Cm", "cell": {"a": 11.15, "b": 11.148, "c": 7.832, "beta": 90.02}, "sites": [["Ba", "2a", 0, 0, 0], ["Sr", "2a", 0.0004, 0, 0.492], ["Sr", "2a", 0.497, 0, 0.0013], ["Sr", "2a", 0.497, 0, 0.4913], ["Sr", "4b", 0.2489, 0.2484, 0.0013], ["Sr", "4b", 0.2488, 0.2483, 0.4915], ["Mn", "2a", 0.2499, 0, 0.2469], ["Mn", "4b", 0.4985, 0.249, 0.2471], ["Ti", "2a", 0.2501, 0, 0.7443], ["Ti", "2a", 0.7466, 0, 0.2477], ["Ti", "2a", 0.7474, 0, 0.7451], ["Ti", "4b", 0.4988, 0.2486, 0.7443], ["O", "2a", 0.2498, 0, 0.4943], ["O", "2a", 0.2527, 0, 0.9985], ["O", "2a", 0.7455, 0, 0.9976], ["O", "2a", 0.7475, 0, 0.4953], ["O", "4b", 0.1222, 0.3746, 0.2475], ["O", "4b", 0.123, 0.3755, 0.7452], ["O", "4b", 0.1256, 0.1266, 0.7431], ["O", "4b", 0.126, 0.128, 0.2517], ["O", "4b", 0.3722, 0.3731, 0.7431], ["O", "4b", 0.3729, 0.372, 0.2504], ["O", "4b", 0.3743, 0.1242, 0.7451], ["O", "4b", 0.3746, 0.1249, 0.2472], ["O", "4b", 0.4988, 0.2462, 0.9988], ["O", "4b", 0.4988, 0.2489, 0.4941]]}}, "notes_on_the_results": {"notes": ["Through its 12 O, Ba shares faces with 6 Sr, 3 Mn and 5 Ti, and corners with 12 Sr. Through their 12 O, Sr1 and Sr4 each share faces with 2 Ba, 4 Sr, 3 Mn and 5 Ti, and corners with 12 Sr. Through their 12 O, Sr2 and Sr5 each share faces with 6 Sr, 3 Mn and 5 Ti, and corners with 4 Ba and 8 Sr. Through its 12 O, Sr3 shares faces with 6 Sr, 3 Mn and 5 Ti, and corners with 12 Sr. Through its 6 O, Mn1 shares faces with 1 Ba and 7 Sr, and corners with 4 Mn (Mn–O–Mn 177 to 180°) and 2 Ti. Through its 6 O, Mn2 shares faces with 1 Ba and 7 Sr, and corners with 2 Mn (Mn–O–Mn 177 to 180°) and 4 Ti. Through their 6 O, Ti1 and Ti4 each share faces with 1 Ba and 7 Sr, and corners with 2 Mn and 4 Ti (Ti–O–Ti 179 to 180°). Through its 6 O, Ti2 shares faces with 1 Ba and 7 Sr, and corners with 4 Mn and 2 Ti (Ti–O–Ti 179°). Through its 6 O, Ti3 shares faces with 1 Ba and 7 Sr, and corners with 6 Ti (Ti–O–Ti 179 to 180°).", "Occupations of the d shells' natural orbitals, out of 1 for each spin, with U = 1.7 eV on Mn and 1.4 eV on Ti: Mn1, majority 0.99 × 3, 0.47, 0.46 and minority 0.32, 0.29, 0.16 × 3; Mn2, majority 0.99 × 3, 0.47, 0.46 and minority 0.32, 0.30, 0.15 × 3; Ti1, 0.30, 0.28, 0.19 × 3 in both spins; Ti2, 0.29, 0.27, 0.19 × 3 in both spins. Other sites are left out.", "Whether the band gap is direct is left open, since the calculated cell, of 80 atoms, is nearly 8 copies of a smaller one, whose bands it folds together."]}, "run_times": {"relaxation_and_ground_state": ["The learned potential PET-OMat, first guess at the structure, which DFT may not use (40 atoms): 12 s on 4 vCPUs (AMD EPYC).", "r²SCAN+U single point, 33 runs: from 24 s (40 atoms, 24 k-points, spin-polarised) to 3.5 min (40 atoms, 200 k-points, spin-polarised) on 16 vCPUs (AMD EPYC), summing to 45 min.", "r²SCAN+U search for the lowest filling of the orbitals (40 atoms, 8 k-points, spin-polarised, light settings): 2.3 min on 4 vCPUs (AMD EPYC).", "r²SCAN+U relaxation, 3 runs (spin-polarised): from 79 s (40 atoms, 36 k-points, 6 steps) to 3.5 min (40 atoms, 96 k-points, 8 steps) on 16 vCPUs (AMD EPYC), summing to 7.2 min.", "r²SCAN+U single point with band energies, 2 runs (80 atoms, 48 k-points, spin-polarised): 2.9 min (bands at 10 k-points) and 4.3 min (bands at 42 k-points) on 16 vCPUs (AMD EPYC).", "Together these used 16 vCPU-hours."]}}